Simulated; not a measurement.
{"formula": "KF", "space_group": "Fm-3m", "property": "an insulator's gap by self-consistent GW, with excitons in the screening", "method": {"name": "QSGW with the vertex, starting from the crystal as relaxed in r²SCAN", "program": "VASP 6.6.1; our DFT code", "as_run": ["QSGW with the vertex, by VASP on top of our DFT code's G₀W₀, on the structure that r²SCAN relaxed in our DFT code, without spin–orbit coupling or phonons. Starting from HSE06, the levels and orbitals are iterated in both G and the screening, first plainly and then with the attraction between electrons and holes in the screening."], "by_quantity": ["band gap, least direct gap: QSGW with the vertex"], "in_general": "Quasiparticle self-consistent GW, with a vertex that adds the attraction between electrons and holes to its screening, and so removes most of plain QSGW's excess. A like method missed measured gaps by 0.3 eV on average over 101 crystals (Großmann and colleagues, 2025). Spin–orbit coupling and phonons, which both narrow gaps, are left out. Our DFT code calculates the first step and VASP the further cycles. Our own scripts extrapolate the first step in plane waves and k-points, add the cycles' change, corrected for their coarse mesh, and interpolate onto denser bands.", "caveats": ["The vertex's step is from 27 k-points, with 8 filled bands and 46 empty ones. The numerical error is about ±0.26 eV, its largest part from the vertex's bands and cycles."]}, "notes": ["QSGW with the vertex, by VASP on top of our DFT code's G₀W₀, on the structure that r²SCAN relaxed in our DFT code, without spin–orbit coupling or phonons. Starting from HSE06, the levels and orbitals are iterated in both G and the screening, first plainly and then with the attraction between electrons and holes in the screening.", "The attraction between electrons and holes makes the electrons screen more strongly, and that is what narrows the gap."], "caution": "Some of these results are doubtful; see the notes after them.", "structure": {"cell": {"a": 5.318}, "sites": [["K", "4a", 0, 0, 0], ["F", "4b", 0.5, 0.5, 0.5]], "relaxed_in": "r²SCAN", "starting_structure": "a measured one from the Crystallography Open Database"}, "values": {"band_gap_by_QSGW_with_the_vertex_in_eV": 11.92, "least_direct_gap_by_QSGW_with_the_vertex_in_eV": 11.92}, "notes_on_the_results": {"notes": ["Band gap by QSGW with the vertex: 11.92 eV, direct, at Γ. Other k-points, in another valley or along a flat band, lie so near an edge in energy that whether the gap is direct is too close to tell.", "Between the two edge states HSE06 gives a gap of 8.26 eV, one step of GW from it gives 11.25, QSGW gives 13.15 and QSGW with the vertex gives 11.92."], "on_the_method": {"uncertainty_of_the_calculation": {"band gap": "0.26 eV"}}}, "run_times": {"this_calculation": ["Our DFT code, G₀W₀@HSE06 quasiparticle energies with their ground state, 2 runs (2 atoms, 93 bands, 100 eV screening cutoff): 12 s (4×4×4 k-mesh) and 23 s (128 k-points) on 4 vCPUs (Intel Xeon).", "Our DFT code, G₀W₀@r²SCAN quasiparticle energies with their ground state, 4 runs (2 atoms, 2×2×2 k-mesh): from 2 s (93 bands, 100 eV screening cutoff) to 93 s (1,263 bands, 600 eV screening cutoff) on 4 vCPUs (Intel Xeon), summing to 2.0 min.", "Our DFT code, r²SCAN single point with band energies, 2 runs (2 atoms, 6×6×6 k-mesh): 1 s (bands at 9 k-points) and 2 s (bands at 3 k-points) on 4 vCPUs (Intel Xeon)."]}}